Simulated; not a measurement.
{"formula": "NH6AsO4", "space_group": "I-42d", "property": "the elastic constants, and the bulk, shear and Young's moduli", "method": {"name": "small strains, starting from the crystal as relaxed in revPBE", "program": "our DFT code", "run_in": "revPBE", "as_run": ["Our DFT code strained the relaxed crystal, in revPBE."], "in_general": "The cell is strained slightly along each independent direction, its atoms are relaxed, and the elastic constants are read from the stresses, in the ground state's own method and magnetic order. The moduli are Hill's means for a dense polycrystal at 0 K. They say how a perfect crystal gives at first, and nothing of when it yields or breaks. Our DFT code, VASP or ABINIT gives the forces and stresses, and our own scripts fit the constants to them. Outside our DFT code they also relax the atoms, and they correct VASP's stress for its cutoff.", "caveats": ["In the real crystal, the H of each of the shortest hydrogen bonds lies in one of two places at random. Here it lies midway between them."]}, "notes": ["Our DFT code strained the relaxed crystal, in revPBE."], "caution": "Some of these results are doubtful; see the notes after them.", "values": {"bulk_modulus_in_GPa": null, "shear_modulus_in_GPa": null, "Young's_modulus_in_GPa": null}, "structure": {"cell": {"a": 7.556, "c": 8.918}, "sites": [["N", "4a", 0, 0, 0], ["H", "8d", 0.3453, 0.25, 0.125], ["H", "16e", 0.0196, 0.6118, 0.3162], ["As", "4b", 0, 0, 0.5], ["O", "16e", 0.0908, 0.6656, 0.858]], "relaxed_in": "revPBE", "starting_structure": "a calculated one from the Materials Project"}, "notes_on_the_results": {"notes": ["Stiffness: a strain of about 1% moves atoms by up to 0.30 Å, and that cell ends about 10 meV per atom below the relaxed crystal. So the crystal is unstable, or only a small barrier keeps it from a lower structure, and there are no reliable elastic constants. Atoms of the site H1 move furthest, one of them roughly along b, under the strain ε₃ = +1%, ε₆ = −1.5% (x along a and y in the plane of a and b).", "A linear fit to the stresses all the same gives, in GPa, C₁₁ = 51.3, C₁₂ = 24.5, C₁₃ = 23.8, C₃₃ = 16.9, C₄₄ = 3.6, C₆₆ = 20.0 (atoms relaxed under strains of about 1%, x along a and y in the plane of a and b). Hill's mean of those gives a bulk modulus of 19.7 GPa and a shear modulus of 5.6 GPa. These numbers may be far off, and don't count as results.", "That fit includes the lower structure's stress, so its numbers aren't this crystal's."]}, "run_times": {"this_calculation": ["Our DFT code, revPBE relaxation in a fixed cell for the elastic constants, 4 runs (24 atoms, 72 k-points): from 39 s (18 steps) to 57 s (22 steps) on 16 vCPUs (AMD EPYC), summing to 3.1 min."]}}